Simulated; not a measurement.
{"formula": "CsNaPdSb2", "space_group": "Cmcm", "property": "electric field gradients and quadrupole couplings", "method": {"name": "r²SCAN+rVV10", "program": "dft", "known_error": "In our tests on 74 crystals, 83 quadrupole couplings of various elements lay typically 10% from the measured ones, and within 25% four times in five, though small ones can be far off."}, "notes": ["The gradients are for atoms at rest. Vzz is the tensor's principal value of largest size. A coupling is the size of eQVzz/h, for the isotope's tabulated quadrupole moment Q (Stone, IAEA, INDC(NDS)-0833, 2021).", "Spin–orbit coupling is left out, which can move the gradients at and beside Sb. In our tests it moved some heavy elements' by next to nothing, and Bi's in Bi₂Se₃ by over half.", "The remaining notes are on the crystal's structure and ground state.", "Without spin–orbit coupling, a narrow gap in r²SCAN+rVV10 of a compound of Sb, Te, Hg or Tl can be too wide as well as too narrow."], "structure": {"cell": {"a": 7.445, "b": 13.508, "c": 6.239}, "sites": [["Cs", "4c", 0, 0.3972, 0.25], ["Na", "4c", 0, 0.8105, 0.25], ["Pd", "4a", 0, 0, 0], ["Sb", "8g", 0.187, 0.1227, 0.25]], "relaxed_in": "r²SCAN+rVV10", "starting_structure": "a calculated one, made by putting other elements into a structure from the Materials Project or the Crystallography Open Database and relaxing it with the learned potential PET-OMat"}, "values": {"sites": {"Cs": {"Vzz_1e21_V_per_m2": -4.51, "asymmetry": 0.56, "isotope": "133Cs", "quadrupole_coupling_size_MHz": 0.374, "highest_NQR_line_MHz": 0.078}, "Na": {"Vzz_1e21_V_per_m2": 0.63, "asymmetry": 0.16, "isotope": "23Na", "quadrupole_coupling_size_MHz": 1.58, "highest_NQR_line_MHz": 0.795}, "Pd": {"Vzz_1e21_V_per_m2": null}, "Sb": {"Vzz_1e21_V_per_m2": 21.9, "asymmetry": 0.23, "Vzz_axis": "at 73° to its shortest bond (to Pd)", "isotope": "121Sb", "quadrupole_coupling_size_MHz": 288, "highest_NQR_line_MHz": 85.3}}}, "ground_state": {"method": "r²SCAN+rVV10", "program": "dft", "energy_above_hull_meV_per_atom": 6, "magnetic_order": "none"}, "notes_on_the_results": {"notes": ["In 10²¹ V/m², Vzz comes out as +3.26 (asymmetry 0.64) at Pd. That isn't given as a value, since it's what is left of large parts that cancel, on which our codes have disagreed.", "By Löwdin's projections, Sb's p orbital along the axis of Vzz holds 1.00 electrons, and the two across it 1.30 each on average. These counts move charge from anions to cations, so they compare only between sites with like neighbours, and to about 0.03 electron. In our tests such counts followed large changes of a gradient, but not always those of about 10%."]}, "run_times": {"this_property": ["r²SCAN+rVV10 single point with electric field gradients (10 atoms, 120 k-points): 33 s on 4 vCPUs (Intel Xeon).", "r²SCAN+rVV10 single point (10 atoms, 120 k-points): 44 s on 4 vCPUs (Intel Xeon).", "Together these used 5.1 vCPU-minutes."]}}